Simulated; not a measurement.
{"subject": "Diffusion of S along the Σ3 (111)[1-10] symmetric tilt boundary of W (bcc)", "series": ["Solutes and the host's own atoms diffusing along the Σ3 (111)[1-10] symmetric tilt boundary of W (bcc), in which the moving element changes", "Diffusion of S along grain boundaries of W (bcc), in which the boundary changes", "Diffusion of S along the Σ3 (111)[1-10] symmetric tilt boundary of metals, in which the host changes"], "method": "Plane-wave PAW r²SCAN, at a cutoff of 330 eV, with no spin–orbit coupling, zero-point energy, tunnelling or entropy. The periodic cell has 120 sites and one defect, 9.0 Å from its images. Its size is fixed, as are the atoms at its second boundary, 14.1 Å away. The perfect crystal's cell has 128 sites, and meshes that are about as dense. A learned potential proposed the defect's forms and the hops between them, some of several atoms at once, within about 4.5 Å of the boundary. An optimiser of ours then relaxed on r²SCAN's forces the forms that might be lowest, and the forms and saddles of the lowest routes, aiming at 0.03 eV/Å, on 6 k-points and with a Gaussian smearing of 0.25 eV. Those runs had no spin. It passed by those of the host's hops that the potential, corrected by the case's DFT results, put about 0.3 eV or more under their route's top. Hops in which atoms pass from site to site in a ring round the cell were left out. Each relaxed hop was traced from end to end, in steps that move no atom by more than about 1 Å, so a short one may have no points but its ends and its top. No frequencies were calculated. Each energy is a single point on 30 k-points, with a search for lower electronic states, extrapolated from a smearing of 0.15 eV. There the program solves a few k-points and interpolates to the rest, and the search's trials take a coarser mesh. The other methods are such single points on r²SCAN's deciding structures, on 30 k-points, scaled to their own volume of W: PBEsol (330 eV, lengths × 0.9952) and RPBE (330 eV, lengths × 1.0091). Lengths, charges and moments are r²SCAN's. A route is a chain of hops that carries S on without end, at least partly along the named direction, and its migration barrier is its highest point over that defect's lowest form. A guest and its vacancy or extra atom travel together, within about half the cell's width, so routes on which they part are left out. Each activation energy counts from the lowest state in its own cell, so where the boundary binds the mover it can have a higher one than the crystal and still carry more. An activation energy adds the cost of forming that defect from the lowest state of S in the same cell, with the host's atoms taken from or given to the perfect crystal.", "known_errors": "In random cases without a gap, a second search, twice as hard and on another potential, changed the easiest direction's value by 0.03 eV on average (2% of the mean value), and by over 0.1 eV in 4 of 32, and the other direction's by 0.02 eV on average (1% of the mean value), and by over 0.1 eV in 3 of 32. In tests, mostly of metals' grain boundaries, a new search in a cell of about twice the area changed the easiest direction's value by 0.15 eV on average (8% of the mean value), and by over 0.1 eV in 7 of 12, and the other direction's by 0.13 eV on average (6% of the mean value), and by over 0.1 eV in 3 of 11. One ordered boundary or interface at 0 K isn't a real one, which is more disordered and has many routes.", "lab_check": "This sort missed its lab check, of activation energies in metals. Differences between guests in one metal were off by 0.41 eV, or 148% of their measured size. Differences between metals' self-diffusion were off by 0.50 eV, or 54% of their measured size. Most guests' measurements are of the triple product, which includes segregation, and were compared with the route's top over the guest in the perfect crystal. The median of three of our higher-energy boundaries stood for a polycrystal. Each was taken in its easiest direction, though a real polycrystal needs the harder ones too.", "clean_boundary": {"method": "r²SCAN", "crystal": "bcc", "sigma": 3, "disorientation_deg": 60.0, "energy_J_m2": 2.584, "excess_volume_A": 0.36, "work_of_separation_J_m2": 5.09, "roomiest_hole_radius_A": 2.16, "roomiest_hole_radius_in_the_bulk_A": 1.77, "repeat_in_coincidence_cells": 1, "found_by": "A search of 3,312 trials on interatomic potentials, ranked by the learned PET-MAD, varied the grains' slide, the boundary's number of atoms and its repeat, at the crystal's composition. r²SCAN relaxed the lowest candidates, and this is the lowest of those that ended soundly, or the simplest that ties with it. Another form lies within 3% of its energy."}, "in_the_perfect_crystal": [{"defect": "S on a site", "searched": {"PET-MAD": {"starts": 5, "forms": 1}, "r²SCAN": {"forms": 1}}, "forms": [{"form": "A", "S": {"neighbours_A": {"W": [2.48, 2.48, 2.48, 2.49, 2.74]}, "next_atom_beyond_those_A": 3.05, "Voronoi_volume_A3": 15.7, "from_the_nearest_W_site_A": 0.49, "Bader_charge_e": -0.99}, "over_the_lowest_form_eV": {"r²SCAN": 0.0}}], "lowest_form_over_the_lowest_state_of_S_here_eV": {"r²SCAN": 0.0, "PBEsol": 0.0, "RPBE": 0.0}}, {"defect": "S in place of W, with one W vacancy", "not_calculated": "The learned potential put this defect's forms, and any routes that it found, over 1 eV above another's."}, {"defect": "S as an interstitial, or on a site beside an interstitial W atom", "searched": {"PET-MAD": {"starts": 42, "forms": 2, "paths": 66}, "r²SCAN": {"forms": 2, "paths": 2, "further_tops_looked_at": 5}}, "forms": [{"form": "A", "S": {"neighbours_A": {"W": [2.11, 2.12, 2.31, 2.31, 2.31, 2.31]}, "next_atom_beyond_those_A": 3.57, "Voronoi_volume_A3": 11.3, "from_the_nearest_W_site_A": 1.58, "Bader_charge_e": -1.39}, "over_the_lowest_form_eV": {"r²SCAN": 0.0}}, {"form": "B", "S": {"neighbours_A": {"W": [2.15, 2.16, 2.17, 2.17]}, "next_atom_beyond_those_A": 2.8, "Voronoi_volume_A3": 12.0, "from_the_nearest_W_site_A": 1.72, "Bader_charge_e": -1.25}, "over_the_lowest_form_eV": {"r²SCAN": 0.22}}], "lowest_form_over_the_lowest_state_of_S_here_eV": {"r²SCAN": 3.44, "PBEsol": 3.66, "RPBE": 3.41}, "main_hops": [{"hop": 1, "between_forms": ["A", "B"], "atoms_that_move_A": [["S", 0.79]], "S_at_the_top": {"neighbours_A": {"W": [2.15, 2.16, 2.17, 2.17]}, "next_atom_beyond_those_A": 2.8, "Voronoi_volume_A3": 12.0, "Bader_charge_e": -1.25}, "top": "Its higher end, as no barrier was found between the two.", "top_over_its_two_ends_eV": {"r²SCAN": [0.22, 0.0]}, "top_over_the_lowest_form_eV": {"r²SCAN": 0.22}}], "lowest_route_in_any_direction": {"hops_in_a_repeat": 4, "repeat_A": 3.17, "highest_hop": 1, "migration_barrier_eV": {"r²SCAN": 0.22, "PBEsol": 0.2, "RPBE": 0.16}}}], "at_the_boundary": [{"defect": "S on a site", "searched": {"PET-MAD": {"starts": 21, "forms": 6}, "r²SCAN": {"forms": 1}}, "forms": [{"form": "A", "S": {"height_A": 1.34, "neighbours_A": {"W": [2.35, 2.41, 2.41, 2.48, 2.5, 2.59]}, "next_atom_beyond_those_A": 3.17, "Voronoi_volume_A3": 14.8, "from_the_nearest_W_site_A": 0.64, "Bader_charge_e": -1.23}, "over_the_lowest_form_eV": {"r²SCAN": 0.0}}], "lowest_form_over_the_lowest_state_of_S_here_eV": {"r²SCAN": 0.72, "PBEsol": 0.64, "RPBE": 0.62}}, {"defect": "S in place of W, with one W vacancy", "not_calculated": "The learned potential put this defect's forms, and any routes that it found, over 1 eV above another's."}, {"defect": "S as an interstitial, or on a site beside an interstitial W atom", "searched": {"PET-MAD": {"starts": 113, "forms": 27, "paths": 401}, "r²SCAN": {"forms": 2, "paths": 1, "further_tops_looked_at": 2}}, "forms": [{"form": "A", "S": {"height_A": 0.0, "neighbours_A": {"W": [2.24, 2.24, 2.42, 2.42, 2.46, 2.46]}, "next_atom_beyond_those_A": 3.16, "Voronoi_volume_A3": 13.1, "from_the_nearest_W_site_A": 2.08, "Bader_charge_e": -1.25}, "over_the_lowest_form_eV": {"r²SCAN": 0.0}}, {"form": "B", "S": {"height_A": 0.0, "neighbours_A": {"W": [2.24, 2.24, 2.33, 2.71, 2.71, 2.72, 2.72, 2.84, 2.84]}, "next_atom_beyond_those_A": 3.39, "Voronoi_volume_A3": 13.4, "from_the_nearest_W_site_A": 2.06, "Bader_charge_e": -1.19}, "over_the_lowest_form_eV": {"r²SCAN": 0.1}}], "lowest_form_over_the_lowest_state_of_S_here_eV": {"r²SCAN": 0.0, "PBEsol": 0.0, "RPBE": 0.0}, "main_hops": [{"hop": 1, "between_forms": ["B", "B"], "atoms_that_move_A": [["S", 3.6]], "S_at_the_top": {"height_A": 0.55, "neighbours_A": {"W": [2.21, 2.22, 2.52, 2.52, 2.78, 2.78]}, "next_atom_beyond_those_A": 3.15, "Voronoi_volume_A3": 16.1, "Bader_charge_e": -1.09}, "top_over_its_two_ends_eV": {"r²SCAN": [2.15, 2.15]}, "top_over_the_lowest_form_eV": {"r²SCAN": 2.25}}], "lowest_route_along_[1-10]": {"hops_in_a_repeat": 3, "repeat_A": {"[1-10]": 2.24, "[11-2]": 3.88}, "highest_hop": 1, "migration_barrier_eV": {"r²SCAN": 2.25, "PBEsol": 2.39, "RPBE": 2.13}}, "lowest_route_along_[11-2]": {"hops_in_a_repeat": 3, "repeat_A": {"[1-10]": 2.24, "[11-2]": 3.88}, "highest_hop": 1, "migration_barrier_eV": {"r²SCAN": 2.25, "PBEsol": 2.39, "RPBE": 2.13}}}], "result": {"in the perfect crystal": {"carried_in_r²SCAN_by": "S as an interstitial, or on a site beside an interstitial W atom", "activation_energy_eV": {"r²SCAN": 3.66, "PBEsol": 3.86, "RPBE": 3.57}}, "along [1-10]": {"carried_in_r²SCAN_by": "S as an interstitial, or on a site beside an interstitial W atom", "activation_energy_eV": {"r²SCAN": 2.25, "PBEsol": 2.39, "RPBE": 2.13}}, "along [11-2]": {"carried_in_r²SCAN_by": "S as an interstitial, or on a site beside an interstitial W atom", "activation_energy_eV": {"r²SCAN": 2.25, "PBEsol": 2.39, "RPBE": 2.13}}, "segregation_energy_eV_negative_if_bound": {"r²SCAN": -3.16, "PBEsol": -2.77, "RPBE": -2.67}, "easiest_top_over_the_lowest_state_in_the_perfect_crystal_eV": {"r²SCAN": -0.91, "PBEsol": -0.38, "RPBE": -0.54}, "easiest_direction_less_the_perfect_crystal_eV": {"r²SCAN": -1.41, "PBEsol": -1.46, "RPBE": -1.44}, "agreement": "The methods agree on the sign. In r²SCAN, PBEsol and RPBE the activation energy is lower along the boundary. They span 0.05 eV, or 3% of the largest.", "with_the_segregation_energy_counted": {"about": "That difference plus the segregation energy is the change in the activation energy of the flux of S, while it's dilute and in equilibrium with the perfect crystal. A strongly bound one soon fills its sites, and then gains less.", "easiest_direction_less_the_perfect_crystal_eV": {"r²SCAN": -4.57, "PBEsol": -4.23, "RPBE": -4.11}, "agreement": "The methods agree on the sign. In r²SCAN, PBEsol and RPBE that flux has a lower activation energy along the boundary. They span 0.46 eV, or 10% of the largest."}, "log10_rates": {"about": "The common logarithm of (kT/h) exp(−E/kT), per second, with that activation energy as E. The prefactor is assumed, and entropies and correlation are left out, so it may be off by a few powers of ten.", "at_100_C": {"easiest direction": {"r²SCAN": -17.5, "PBEsol": -19.4, "RPBE": -15.9, "spread": 3.5}, "perfect crystal": {"r²SCAN": -36.5, "PBEsol": -39.2, "RPBE": -35.3, "spread": 3.9}}, "at_400_C": {"easiest direction": {"r²SCAN": -3.7, "PBEsol": -4.7, "RPBE": -2.8, "spread": 1.9}, "perfect crystal": {"r²SCAN": -14.3, "PBEsol": -15.8, "RPBE": -13.6, "spread": 2.2}}}}, "structures": {"of": "S as an interstitial, or on a site beside an interstitial W atom, at the boundary, relaxed in r²SCAN", "cell_A": [[8.9633, 0.0, 0.0], [4.4816, 7.7624, 0.0], [0.0, 0.0, 28.1601]], "boundary_at_z_A": 14.08, "symbols": "W W W W W W W W W W W W W W W W W W W W W W W W W W W W W W W W W W W W W W W W W W W W W W W W W W W W W W W W W W W W W W W W W W W W W W W W W W W W W W W W W W W W W W W W W W W W W W W W W W W W W W W W W W W W W W W W W W W W W W W W S", "lowest_form_A": [[0.0, 0.0, 0.0], [4.48, 2.59, 1.24], [2.24, 1.29, 2.0], [2.24, 1.29, 26.16], [4.48, 2.59, 26.92], [2.24, 3.88, 0.0], [6.72, 6.47, 1.24], [4.48, 5.18, 2.0], [4.48, 5.18, 26.16], [6.72, 6.47, 26.92], [4.48, 0.0, 0.0], [8.96, 2.59, 1.24], [6.72, 1.29, 2.0], [6.72, 1.29, 26.16], [8.96, 2.59, 26.92], [6.72, 3.88, 0.0], [11.2, 6.47, 1.24], [8.96, 5.18, 2.0], [8.96, 5.18, 26.16], [11.2, 6.47, 26.92], [0.0, -0.0, 2.89], [4.48, 2.59, 3.85], [2.24, 1.29, 4.73], [0.0, -0.0, 5.64], [4.48, 2.58, 6.56], [2.24, 1.29, 7.47], [0.0, -0.0, 8.4], [4.48, 2.58, 9.25], [2.25, 1.29, 10.18], [0.0, 0.0, 11.14], [4.49, 2.54, 11.93], [2.22, 1.26, 12.82], [0.0, 0.02, 14.08], [2.22, 1.26, 15.34], [4.48, 2.54, 16.23], [0.0, 0.0, 17.02], [2.24, 1.29, 17.98], [4.48, 2.58, 18.91], [0.0, -0.0, 19.76], [2.24, 1.29, 20.69], [4.48, 2.58, 21.6], [0.0, -0.0, 22.52], [2.24, 1.29, 23.43], [4.48, 2.58, 24.31], [0.0, -0.0, 25.27], [2.24, 3.88, 2.89], [6.72, 6.47, 3.85], [4.48, 5.17, 4.73], [2.24, 3.88, 5.64], [6.72, 6.47, 6.56], [4.48, 5.18, 7.46], [2.24, 3.88, 8.39], [6.72, 6.46, 9.3], [4.48, 5.16, 10.18], [2.23, 3.89, 11.13], [6.73, 6.47, 12.06], [4.49, 5.27, 12.79], [2.16, 3.88, 14.08], [4.48, 5.27, 15.37], [6.72, 6.47, 16.1], [2.22, 3.88, 17.03], [4.48, 5.16, 17.98], [6.72, 6.46, 18.86], [2.24, 3.88, 19.77], [4.48, 5.18, 20.7], [6.72, 6.47, 21.6], [2.24, 3.88, 22.52], [4.48, 5.17, 23.43], [6.72, 6.47, 24.31], [2.24, 3.88, 25.27], [4.48, -0.0, 2.89], [8.96, 2.58, 3.85], [6.72, 1.29, 4.73], [4.48, -0.0, 5.64], [8.96, 2.58, 6.57], [6.73, 1.29, 7.47], [4.48, -0.01, 8.39], [8.96, 2.58, 9.3], [6.72, 1.29, 10.18], [4.48, -0.03, 11.13], [8.96, 2.59, 12.06], [6.75, 1.26, 12.82], [4.48, 0.02, 14.08], [6.75, 1.26, 15.34], [8.96, 2.59, 16.1], [4.48, -0.03, 17.03], [6.72, 1.29, 17.98], [8.96, 2.58, 18.86], [4.48, -0.01, 19.77], [6.73, 1.29, 20.69], [8.96, 2.58, 21.59], [4.48, -0.01, 22.52], [6.72, 1.29, 23.43], [8.96, 2.58, 24.31], [4.48, -0.0, 25.27], [6.72, 3.88, 2.89], [11.2, 6.47, 3.85], [8.96, 5.17, 4.73], [6.73, 3.88, 5.64], [11.21, 6.47, 6.57], [8.96, 5.17, 7.47], [6.73, 3.88, 8.39], [11.21, 6.46, 9.3], [8.96, 5.17, 10.19], [6.74, 3.89, 11.13], [11.2, 6.47, 12.06], [8.96, 5.17, 12.83], [6.79, 3.87, 14.08], [8.96, 5.17, 15.33], [11.2, 6.47, 16.1], [6.74, 3.88, 17.03], [8.96, 5.17, 17.97], [11.21, 6.46, 18.86], [6.73, 3.88, 19.77], [8.96, 5.17, 20.69], [11.2, 6.47, 21.6], [6.72, 3.88, 22.52], [8.96, 5.17, 23.43], [11.2, 6.47, 24.31], [6.72, 3.88, 25.27], [4.47, 3.17, 14.08]], "top_of_the_easiest_route_A": [[0.0, 0.0, 0.0], [4.48, 2.59, 1.24], [2.24, 1.29, 2.0], [2.24, 1.29, 26.16], [4.48, 2.59, 26.92], [2.24, 3.88, 0.0], [6.72, 6.47, 1.24], [4.48, 5.18, 2.0], [4.48, 5.18, 26.16], [6.72, 6.47, 26.92], [4.48, 0.0, 0.0], [8.96, 2.59, 1.24], [6.72, 1.29, 2.0], [6.72, 1.29, 26.16], [8.96, 2.59, 26.92], [6.72, 3.88, 0.0], [11.2, 6.47, 1.24], [8.96, 5.18, 2.0], [8.96, 5.18, 26.16], [11.2, 6.47, 26.92], [-0.01, 0.0, 2.88], [4.46, 2.6, 3.84], [2.21, 1.31, 4.72], [-0.04, 0.02, 5.63], [4.44, 2.61, 6.55], [2.19, 1.32, 7.46], [-0.06, 0.03, 8.37], [4.42, 2.62, 9.25], [2.17, 1.34, 10.17], [-0.1, 0.06, 11.11], [4.47, 2.59, 11.92], [2.14, 1.29, 12.81], [-0.05, 0.03, 14.09], [2.27, 1.16, 15.38], [4.61, 2.51, 16.32], [0.04, -0.03, 17.05], [2.31, 1.24, 18.01], [4.55, 2.55, 18.92], [0.06, -0.03, 19.79], [2.29, 1.26, 20.7], [4.52, 2.56, 21.62], [0.03, -0.02, 22.53], [2.26, 1.27, 23.44], [4.5, 2.58, 24.32], [0.01, -0.01, 25.28], [2.23, 3.89, 2.88], [6.7, 6.48, 3.85], [4.46, 5.19, 4.72], [2.21, 3.9, 5.63], [6.68, 6.49, 6.55], [4.43, 5.2, 7.46], [2.18, 3.92, 8.38], [6.65, 6.51, 9.28], [4.41, 5.21, 10.17], [2.17, 3.92, 11.13], [6.57, 6.56, 12.04], [4.43, 5.26, 12.81], [3.35, 3.24, 14.19], [4.61, 5.22, 15.38], [6.8, 6.42, 16.12], [2.32, 3.83, 17.01], [4.56, 5.14, 18.01], [6.78, 6.43, 18.88], [2.3, 3.85, 19.77], [4.53, 5.15, 20.7], [6.76, 6.44, 21.61], [2.27, 3.86, 22.53], [4.51, 5.16, 23.44], [6.74, 6.46, 24.31], [2.25, 3.87, 25.28], [4.47, 0.01, 2.88], [8.94, 2.6, 3.85], [6.7, 1.31, 4.72], [4.45, 0.02, 5.63], [8.92, 2.61, 6.55], [6.68, 1.32, 7.46], [4.42, 0.03, 8.37], [8.9, 2.63, 9.3], [6.67, 1.32, 10.16], [4.4, 0.04, 11.11], [8.86, 2.63, 12.01], [6.67, 1.32, 12.82], [4.47, 0.1, 14.08], [6.76, 1.26, 15.34], [9.02, 2.53, 16.12], [4.55, -0.07, 17.05], [6.8, 1.24, 17.99], [9.03, 2.56, 18.86], [4.54, -0.04, 19.79], [6.78, 1.26, 20.7], [9.01, 2.56, 21.6], [4.52, -0.02, 22.53], [6.75, 1.27, 23.44], [8.98, 2.58, 24.31], [4.49, -0.01, 25.28], [6.71, 3.89, 2.88], [11.18, 6.48, 3.85], [8.94, 5.19, 4.72], [6.69, 3.9, 5.63], [11.16, 6.49, 6.55], [8.91, 5.2, 7.45], [6.66, 3.91, 8.37], [11.14, 6.5, 9.3], [8.87, 5.23, 10.15], [6.65, 3.94, 11.11], [11.12, 6.54, 12.02], [8.68, 5.34, 12.78], [6.64, 3.84, 14.08], [8.97, 5.16, 15.35], [11.27, 6.44, 16.12], [6.81, 3.85, 17.05], [9.03, 5.13, 17.98], [11.26, 6.42, 18.86], [6.78, 3.85, 19.79], [9.01, 5.14, 20.7], [11.24, 6.44, 21.6], [6.76, 3.86, 22.53], [8.99, 5.16, 23.44], [11.22, 6.46, 24.31], [6.73, 3.88, 25.28], [10.48, 4.3, 13.53]]}, "run_times": ["search for forms and paths on the learned potential PET-MAD, 15 runs (120 to 129 atoms): 2 to 1,733 s each on 8 vCPUs (AMD EPYC, Intel Xeon).", "search for forms and paths on the learned potential PET-MAD, 3 runs (119 to 121 atoms): 3 to 3,963 s each on 16 vCPUs (AMD EPYC, Intel Xeon).", "force constants on the learned potential PET-MAD, from which DFT's optimiser starts, 3 runs (120 to 121 atoms): 30 to 35 s each on 8 vCPUs (AMD EPYC, Intel Xeon).", "r²SCAN relaxations of forms, paths and saddles in the DFT code, 5 runs (120 to 121 atoms): 15 to 27 s each on one H100.", "r²SCAN single point, with a search for lower electronic states, in the DFT code, 8 runs (120 to 129 atoms): 27 to 39 s each on one H100.", "PBEsol stresses of the perfect crystal, for its lattice, in the DFT code (1 atoms): 4 s on 16 vCPUs (AMD EPYC).", "PBEsol single point, with a search for lower electronic states, in the DFT code, 6 runs (120 to 129 atoms): 13 to 26 s each on one H100.", "RPBE stresses of the perfect crystal, for its lattice, in the DFT code (1 atoms): 5 s on 16 vCPUs (AMD EPYC).", "RPBE single point, with a search for lower electronic states, in the DFT code, 6 runs (120 to 129 atoms): 14 to 21 s each on one H100.", "r²SCAN single point, with a search for lower electronic states, in the DFT code, 2 runs (120 to 128 atoms): 241 to 453 s each on 16 vCPUs (AMD EPYC).", "PBEsol single point, with a search for lower electronic states, in the DFT code, 2 runs (120 to 128 atoms): 88 to 232 s each on 16 vCPUs (AMD EPYC).", "RPBE single point, with a search for lower electronic states, in the DFT code, 2 runs (120 to 128 atoms): 81 to 274 s each on 16 vCPUs (AMD EPYC).", "r²SCAN relaxations of forms, paths and saddles in the DFT code, 7 runs (128 to 129 atoms): 189 to 2,178 s each on 8 vCPUs (AMD EPYC 9755)."]}